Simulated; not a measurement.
{"formula": "Rb3K3MnBr8", "space_group": "R-3m", "property": "relaxed structure and formation energy", "method": {"name": "r²SCAN+U+rVV10 (U = 1.7 eV on Mn)", "program": "dft", "known_error": "On oxides and halides with a U in our tests, it missed measured formation enthalpies by 0.03 eV per atom and volumes by 2% on average. Its competing phases and elements may have used any of our builds. Put on one zero, their energies agreed within 0.13 meV per atom in nine of ten, but about one magnetic run in fifty ended in another state."}, "notes": ["A learned potential took the relaxation's first steps, and DFT finished it. No distortion of lower symmetry was looked for, except any that an order of spins or orbitals brings, so the crystal may be unstable against one.", "The hull is built from a list of measured and predicted phases of these elements, in the same method. Most of those were relaxed by a learned potential and then loosely by DFT, which in a few left the potential's cell as it was.", "The energies of the metals with a U, and of O₂, F₂ and Cl₂, each have a shift that is fitted to measured formation enthalpies.", "A label such as Br1 counts that element's sites, in the structure's order.", "The formation energy is relative to bcc Rb, bcc K, Mn's fitted energy and solid Br₂.", "Our list of phases has no other structure of this formula, so none was compared.", "In our tests on five chlorides and bromides, the gap in r²SCAN with a U was up to 1.5 eV too narrow.", "r²SCAN+U+rVV10 can choose the wrong magnetic order, or give one to a crystal that really has none."], "caution": "Some of these results are doubtful; see the notes after them.", "values": {"formation_energy_eV_per_atom": -1.82, "energy_above_hull_meV_per_atom": 34, "band_gap_eV": 3.87, "gap_is_direct": false, "least_direct_gap_eV": 3.89, "density_g_per_cm3": 3.09, "volume_Å3_per_atom": 38.21, "magnetic_order": "ferromagnetic", "kind_of_order_is_decided_in_this_method": false, "net_moment_μB_per_formula_unit": 5.0, "dimensions_of_bonding": 3, "is_polar": false, "nearest_neighbours_Å": {"Mn–Br": 2.75, "K–Br": 3.23, "Rb–Br": 3.36}, "neighbours": {"Rb": "6 Br (2 at 3.36 and 4 at 3.40 Å) [RbBr₆ octahedron, angles 70 to 110°]", "K": "6 Br (2 at 3.23 and 4 at 3.28 Å) [KBr₆ octahedron, angles 72 to 108°]", "Mn": "6 Br at 2.75 Å [MnBr₆ octahedron]", "Br1": "3 K at 3.23 Å and 3 Rb at 3.36 Å", "Br2": "1 Mn at 2.75 Å, 2 K at 3.28 Å and 2 Rb at 3.40 Å"}, "lowest_mixture_of_other_formulas": [{"formula": "Rb4MnBr6", "space_group": "R-3c", "share_of_atoms": 0.55, "formation_energy_eV_per_atom": -1.812, "structure_is_by_analogy": true}, {"formula": "KBr", "space_group": "Fm-3m", "share_of_atoms": 0.267, "formation_energy_eV_per_atom": -1.979, "structure_is_from": "the Materials Project"}, {"formula": "K4MnBr6", "space_group": "R-3c", "share_of_atoms": 0.183, "formation_energy_eV_per_atom": -1.795, "structure_is_from": "the Materials Project"}], "energy_above_that_mixture_meV_per_atom": 34}, "structure": {"cell": {"a": 9.217, "c": 23.373}, "sites": [["Rb", "9d", 0.5, 0, 0.5], ["K", "9e", 0.5, 0, 0], ["Mn", "3a", 0, 0, 0], ["Br", "6c", 0, 0, 0.2546], ["Br", "18h", 0.1414, 0.8586, 0.0672]], "relaxed_in": "r²SCAN+U+rVV10 (U = 1.7 eV on Mn)", "before_relaxation": {"source": "a calculated one from the Alexandria database", "space_group": "R-3m", "cell": {"a": 9.437, "c": 23.752}, "sites": [["Rb", "9d", 0.5, 0, 0.5], ["K", "9e", 0.5, 0, 0], ["Mn", "3a", 0, 0, 0], ["Br", "6c", 0, 0, 0.2544], ["Br", "18h", 0.1389, 0.8611, 0.0664]]}}, "notes_on_the_results": {"notes": ["Another state ties with parallel spins, which are shown by convention.", "The magnetic order is undecided, since the lowest states are too close to rank with confidence. The spins lie 9.2 Å or more apart and hardly couple, so they would be paramagnetic at all but the lowest temperatures.", "The gap depends on the order: in r²SCAN+U+rVV10 and on the same k-points, another state, with opposed spins and no net moment, has a gap that is 0.14 eV wider.", "Occupations of the d shells' natural orbitals, out of 1 for each spin, with U = 1.7 eV on Mn: Mn, majority 1.00 × 5 and minority 0.09 × 2, 0.02 × 3.", "The band gap is indirect, from the zone-boundary point k = (0, 0.5, 1) to Γ. Both edges of the gap belong to the majority spin. The least direct gap within one spin lies at Γ. Here k is in the reciprocal axes of the conventional cell."]}, "run_times": {"relaxation_and_ground_state": ["The learned potential PET-OMat, first guess at the structure, which DFT may not use (15 atoms): 11 s on 4 vCPUs (AMD EPYC).", "r²SCAN+U+rVV10 single point, 3 runs (15 atoms, spin-polarised): from 16 s (16 k-points, light settings) to 24 s (16 k-points) on 4 vCPUs (Intel Xeon), summing to 63 s.", "r²SCAN+U+rVV10 single point, 3 runs (30 atoms, spin-polarised, light settings): from 9 s (16 k-points) to 19 s (8 k-points) on 16 vCPUs, summing to 40 s.", "r²SCAN+U+rVV10 relaxation, 3 runs (spin-polarised): from 8 s (15 atoms, 16 k-points, 5 steps) to 23 s (30 atoms, 32 k-points, 2 steps) on 16 vCPUs, summing to 50 s.", "r²SCAN+U+rVV10 single point with band energies, 2 runs (15 atoms, 4×4×4 k-mesh, spin-polarised): 10 s (bands at 21 k-points) and 21 s (bands at 30 k-points) on 16 vCPUs.", "Together these used 37 vCPU-minutes."]}}